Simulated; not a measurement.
{"capacitor": "A film of polar (Pca2₁) Hf₀.₅Zr₀.₅O₂ (111), 6 cation planes thick, at the polar bulk's lattice, between Ru(0001) electrodes, with Pt in place of the metal of the electrode's first plane at the top face", "model": "It's a periodic stack at 0 K, which starts as one domain with abrupt, coherent interfaces, though the search may move their outermost anions. One slab of the electrode joins the film's top to the next image's bottom, which shorts the capacitor. The cell's area is 45.3 Å², each plane has 4 of the film's cations, and the electrodes are strained onto it. The alloy is one ordered arrangement, with the same composition in every layer, so its gap can differ from a random alloy's. Unless a change is named, the film starts stoichiometric, with each face ending in a whole plane of O, one for each outermost cation. Its polar axis is at about 55° to its normal. Polarisation is counted from the cubic fluorite's, with every O kept between its two planes of cations.", "method": "Plane-wave PAW DFT in VASP 6.6.1 at 520 eV, with 4 irreducible k-points, Gaussian smearing of 0.15 eV and no spin. For each face the learned potential PET-MAD proposed structures, from a basin-hopping search of the registry and the outermost atoms' places, at one orientation of the electrode. Where it found several low ones, they were ranked by three DFT steps each, in a film of 4 cation planes whose middle was held as in the bulk. The whole stack's atoms and its third cell vector were then relaxed in r²SCAN+rVV10, with PET-MAD proposing the steps. Every other method is a single point on that structure. A barrier is the distance from the Fermi level to the film's band edge, extrapolated to its outermost cations along the straight line of the electrostatic potential at its middle's atoms, whose slope is the field. In a polar (001) fluorite that line is fitted with a tail from each face, which falls to 31% a plane, so its field is the one that the middle would have without the faces' distortions. r²SCAN+rVV10's edges are those of a crystal that repeats the film's middle, on a Γ-centred mesh and without spin–orbit coupling. Each other method's edges are those, moved by its difference from r²SCAN+rVV10 in the bulk. r²SCAN+rVV10, PBEsol, LDA and RPBE, whose gaps are too small, are each self-consistent in the whole stack, as is TASK, whose gap is wider. The values with HSE06's edges keep r²SCAN+rVV10's potential and Fermi level in the stack. The polarisation is the Berry phase of the crystal that repeats the middle, and the displacement field adds the electrons' response to the film's field, by PBEsol's optical permittivity. A layer's offset is null where it lacks a fifth or more of the bulk's anions. A contact is a pair within 1.2 times the sum of its covalent radii, and isn't a bond where anions lie between two metals.", "known_errors": "These ideal interfaces miss our marks against measured ones, which are rough, oxidised and full of defects. Our 52 barriers with HSE06's edges are a mean of 0.6 eV (28%) off, counting three that we couldn't calculate as wholly wrong, and their changes between electrodes 0.47 eV (94%), with 71% of signs right. In GaN the Fermi level always came out too near the valence band, by up to 1.2 eV. In our own tests, HSE06 in the whole stack differed from its edges alone by a mean of 0.15 eV, and by up to 0.7 (25%). An electrode twice as thick moved two stacks' barriers by up to 0.07 eV (3%), and Quantum ESPRESSO matched VASP's PBEsol barriers to a mean of 0.01 eV (under 1%). The barriers' changes on switching also miss our mark. Eight are a mean of 0.7 eV (130%) from measured ones, which is worse than guessing no change. SrRuO₃'s screening length on BaTiO₃ is 2.1 and 3.4 times two measured ones. An electrode twice as thick moved two stacks' changes by 0.05 eV (14 and 10%). The four built-in voltages that we checked against measurements were a mean of 1.3 V (about 190%) off, and two had the wrong sign. These energies have no measured values to be checked against. Faces of nearly the same energy can have very different barriers, and the search can miss a lower one. Between HfO₂, Hf₀.₅Zr₀.₅O₂ and ZrO₂ on one electrode, beyond the usual shift between those films, 30% of the barriers differed by over 0.25 eV (14% of their mean), and the worst by 2.5 eV, which can reverse the change on switching. So such a difference may come from the face that was found, and not from the film or electrode.", "numerical_checks": {"polarised_upwards": "The relaxation took 5 DFT points, and left a largest force of 0.026 eV/Å. A single point with spin ended with no moment over 0.05 µB. A finer k-mesh moves PBEsol's barriers by up to 0.013 eV (0.3% of its gap), and the voltage across the film from 0.259 to 0.274 V (by 6%).", "polarised_downwards": "The relaxation took 5 DFT points, and left a largest force of 0.013 eV/Å. A single point with spin ended with no moment over 0.05 µB. A finer k-mesh moves PBEsol's barriers by up to 0.007 eV (0.2% of its gap), and the voltage across the film from 0.265 to 0.279 V (by 5%)."}, "the_film's_bulk": {"lattice": "stress-free", "atoms_in_its_cell": 12, "that_cell's_r²SCAN+rVV10_edges_A": [5.245, 5.035, 5.057], "angles_deg": [90.0, 90.0, 90.0], "gaps_eV": {"r²SCAN+rVV10": 4.59, "PBEsol": 4.03, "LDA": 3.97, "RPBE": 4.14, "TASK": 5.33, "HSE06": 5.75}, "the_polar_phase's_r²SCAN+rVV10_polarisation_across_the_film_uC_per_cm2": 31.9, "its_PBEsol_optical_permittivity": 5.31}, "the_electrodes": {"crystal": "hcp Ru", "face": "Ru(0001)", "r²SCAN+rVV10_bulk_a_b_c_A": [2.699, 2.699, 4.255], "principal_strains_to_fit_the_film_percent": [2.6, -0.1], "atomic_planes": 6, "atoms_in_its_first_plane": {"Ru": 7}}, "on_switching": {"about": "Each polarity has its own lowest interfaces, so these include any change in their bonding or registry, which a real electrode may not follow. The effective screening length is ε₀ times the barrier's change over the displacement field's, and is negative where that bonding outweighs the imperfect screening.", "the_bottom_electrode": {"electron_barrier_with_the_polarisation_pointing_away_less_towards_it_eV": {"r²SCAN+rVV10": -0.23, "PBEsol": -0.21, "LDA": -0.2, "RPBE": -0.21, "TASK": -0.25, "the_methods_agree_in_sign": "yes", "PBEsol_on_a_finer_k-mesh": -0.2}, "r²SCAN+rVV10_effective_screening_length_A": -0.032}, "the_top_electrode": {"electron_barrier_with_the_polarisation_pointing_away_less_towards_it_eV": {"r²SCAN+rVV10": 0.23, "PBEsol": 0.21, "LDA": 0.22, "RPBE": 0.21, "TASK": 0.28, "the_methods_agree_in_sign": "yes", "PBEsol_on_a_finer_k-mesh": 0.21}, "r²SCAN+rVV10_effective_screening_length_A": 0.031}, "built-in_voltage_as_the_top's_electron_barrier_less_the_bottom's_interpolated_to_no_displacement_field_V": {"r²SCAN+rVV10": 0.27, "PBEsol": 0.26, "LDA": 0.26, "RPBE": 0.25, "TASK": 0.33, "the_methods_agree_in_sign": "yes"}, "mean_of_the_two_electron_barriers_upwards_less_downwards_eV": {"r²SCAN+rVV10": -0.23, "PBEsol": -0.21, "LDA": -0.21, "RPBE": -0.21, "TASK": -0.27, "the_methods_agree_in_sign": "yes"}, "energy_polarised_upwards_less_downwards_J_per_m2": {"r²SCAN+rVV10": -0.45, "PBEsol": -0.43, "LDA": -0.47, "RPBE": -0.29, "the_methods_agree_in_sign": "yes", "PBEsol_on_a_finer_k-mesh": -0.43}, "r²SCAN+rVV10_voltage_on_the_top_electrode_that_would_make_both_equally_stable_to_first_order_V": 0.69}, "what_the_change_does": {"about": "These are against the same capacitor with no change. The changed face was searched afresh, so they include any change in its reconstruction or registry, which can outweigh a small change's own effect.", "without_the_change": "It stays polar, with 109% of the bulk's polarisation across its middle.", "polarised_upwards": {"outcome": "It stays polar, with 110% of the bulk's polarisation across its middle.", "shift_of_the_top's_electron_barrier_eV": {"r²SCAN+rVV10": 0.08, "PBEsol": 0.08, "LDA": 0.08, "RPBE": 0.07, "TASK": 0.09, "the_methods_agree_in_sign": "yes"}}, "polarised_downwards": {"outcome": "It stays polar, with 91% of the bulk's polarisation across its middle.", "shift_of_the_top's_electron_barrier_eV": {"r²SCAN+rVV10": 0.52, "PBEsol": 0.48, "LDA": 0.48, "RPBE": 0.47, "TASK": 0.6, "the_methods_agree_in_sign": "yes"}}}, "polarised_upwards": {"outcome": "It stays polar, with 110% of the bulk's polarisation across its middle.", "between_the_outermost_cation_planes_A": 14.75, "barriers_at_the_bottom_and_top_eV": {"HSE06's edges on r²SCAN+rVV10's line-up": {"for_electrons": [2.25, 2.53], "for_holes": [3.5, 3.22]}, "r²SCAN+rVV10": {"for_electrons": [1.83, 2.11], "for_holes": [2.76, 2.49]}, "PBEsol": {"for_electrons": [1.57, 1.83], "for_holes": [2.46, 2.2]}, "LDA": {"for_electrons": [1.52, 1.77], "for_holes": [2.45, 2.21]}, "RPBE": {"for_electrons": [1.64, 1.88], "for_holes": [2.5, 2.25]}, "TASK": {"for_electrons": [2.18, 2.49], "for_holes": [3.14, 2.83]}, "PBEsol_on_a_finer_k-mesh": {"for_electrons": [1.56, 1.84], "for_holes": [2.46, 2.18]}}, "upward_field_in_the_film_MV_per_cm": {"r²SCAN+rVV10": 1.9, "PBEsol": 1.8, "LDA": 1.7, "RPBE": 1.7, "TASK": 2.1}, "r²SCAN+rVV10_in_the_middle": {"upward_polarisation_of_its_structure_at_no_field_uC_per_cm2": 35.2, "upward_displacement_field_uC_per_cm2": 36.1, "strain_across_the_film_percent": 0.0}, "r²SCAN+rVV10_cation_planes_from_the_bottom": {"height_A": [0.0, 2.97, 5.92, 8.86, 11.81, 14.75], "cations'_offset_above_their_layer's_anions_A": [0.16, 0.19, 0.18, 0.18, 0.18, 0.24], "that_offset_in_the_bulk_A": [0.17, 0.17, 0.17, 0.17, 0.17, 0.17], "states_at_the_Fermi_level_per_eV_and_cation": [0.078, 0.0044, 0.00021, 0.00017, 0.0027, 0.044], "cations'_mean_Bader_charge_e": [2.57, 2.67, 2.67, 2.67, 2.67, 2.58]}, "r²SCAN+rVV10_interfaces": {"bottom": {"outermost_cations_to_the_electrode's_first_plane_A": 2.89, "that_plane's_buckling_A": 0.15, "outermost_non-metals'_heights_beyond_those_cations_A": {"O": [0.72, 0.82, 0.83, 0.98]}, "contacts_from_the_film_to_the_electrode": [{"pair": "O–Ru", "per_nm2": 11.0, "shortest_and_mean_A": [1.98, 2.19]}, {"pair": "Zr–Ru", "per_nm2": 17.7, "shortest_and_mean_A": [2.98, 3.45]}, {"pair": "Hf–Ru", "per_nm2": 15.5, "shortest_and_mean_A": [2.99, 3.43]}], "Bader_charge_of_the_electrode's_nearer_half_e_per_nm2": 1.25, "outermost_non-metals'_mean_Bader_charges_e": {"O": -1.24}, "search": "Of 192 structures relaxed on PET-MAD, no other was distinct and low enough to try in DFT."}, "top": {"outermost_cations_to_the_electrode's_first_plane_A": 2.84, "that_plane's_buckling_A": 0.21, "outermost_non-metals'_heights_beyond_those_cations_A": {"O": [-0.22, 0.46, 0.76, 0.8]}, "contacts_from_the_film_to_the_electrode": [{"pair": "O–Pt", "per_nm2": 4.4, "shortest_and_mean_A": [2.11, 2.12]}, {"pair": "Hf–Pt", "per_nm2": 13.3, "shortest_and_mean_A": [2.94, 3.32]}, {"pair": "Zr–Pt", "per_nm2": 13.3, "shortest_and_mean_A": [2.98, 3.3]}], "Bader_charge_of_the_electrode's_nearer_half_e_per_nm2": -1.43, "outermost_non-metals'_mean_Bader_charges_e": {"O": -1.26}, "search": "Of 192 structures relaxed on PET-MAD, no other was distinct and low enough to try in DFT."}}, "r²SCAN+rVV10_structure": {"formula": "O48Hf12Zr12Pt7Ru35", "cell_A": [[-3.486, 6.227, 0.0], [-7.27, 0.0, 0.0], [1.25, -1.106, 31.09]], "only_these_atoms_are_printed": "those from 0.7 Å inside the outermost cations' planes to 3.7 Å outside", "atoms_x_y_z_A": "Ru -5.81 2.92 -2.95; Ru -7.85 4.68 -2.94; Ru -6.33 0.34 -2.92; Ru -3.80 1.13 -2.92; Ru -1.18 1.98 -2.88; Ru -3.27 3.81 -2.83; Ru -5.32 5.57 -2.80; O -7.80 4.46 -0.98; O -1.07 1.64 -0.83; O -5.62 1.09 -0.82; O -3.27 4.21 -0.72; O -5.44 5.36 -0.42; Hf -3.51 6.21 -0.11; Zr -5.17 3.21 -0.06; Zr -7.32 6.22 -0.03; Hf -8.93 3.25 0.20; O -3.50 2.02 0.53; O -5.03 5.52 14.13; O -8.60 3.56 14.53; Hf -6.70 4.31 14.60; Zr -3.21 4.33 14.75; Zr -1.04 1.32 14.81; Hf -4.88 1.40 14.84; O -6.56 0.14 15.21; O -2.93 1.66 15.51; O -5.00 3.44 15.55; Pt -7.12 5.08 17.45; Pt -7.68 2.43 17.55; Pt -5.62 0.65 17.59; Pt -4.49 6.01 17.62; Pt -2.44 4.23 17.63; Pt -3.01 1.53 17.63; Pt -5.08 3.35 17.66"}}, "polarised_downwards": {"outcome": "It stays polar, with 91% of the bulk's polarisation across its middle.", "between_the_outermost_cation_planes_A": 14.73, "barriers_at_the_bottom_and_top_eV": {"HSE06's edges on r²SCAN+rVV10's line-up": {"for_electrons": [2.49, 2.75], "for_holes": [3.26, 2.99]}, "r²SCAN+rVV10": {"for_electrons": [2.07, 2.33], "for_holes": [2.52, 2.25]}, "PBEsol": {"for_electrons": [1.77, 2.04], "for_holes": [2.25, 1.98]}, "LDA": {"for_electrons": [1.72, 1.98], "for_holes": [2.25, 1.98]}, "RPBE": {"for_electrons": [1.84, 2.09], "for_holes": [2.29, 2.04]}, "TASK": {"for_electrons": [2.43, 2.78], "for_holes": [2.88, 2.54]}, "PBEsol_on_a_finer_k-mesh": {"for_electrons": [1.77, 2.04], "for_holes": [2.25, 1.97]}}, "upward_field_in_the_film_MV_per_cm": {"r²SCAN+rVV10": 1.8, "PBEsol": 1.8, "LDA": 1.8, "RPBE": 1.7, "TASK": 2.3}, "r²SCAN+rVV10_in_the_middle": {"upward_polarisation_of_its_structure_at_no_field_uC_per_cm2": -29.2, "upward_displacement_field_uC_per_cm2": -28.3, "strain_across_the_film_percent": 0.0}, "r²SCAN+rVV10_cation_planes_from_the_bottom": {"height_A": [0.0, 2.93, 5.88, 8.83, 11.79, 14.73], "cations'_offset_above_their_layer's_anions_A": [-0.2, -0.16, -0.16, -0.16, -0.16, -0.12], "that_offset_in_the_bulk_A": [-0.17, -0.17, -0.17, -0.17, -0.17, -0.17], "states_at_the_Fermi_level_per_eV_and_cation": [0.14, 0.0063, 0.00036, 0.00011, 0.0016, 0.028], "nearest_phase_of_each_layer": ["polar downwards, but distorted", "polar downwards", "polar downwards", "polar downwards", "polar downwards", null], "cations'_mean_Bader_charge_e": [2.53, 2.67, 2.67, 2.67, 2.67, 2.63]}, "r²SCAN+rVV10_interfaces": {"bottom": {"outermost_cations_to_the_electrode's_first_plane_A": 2.83, "that_plane's_buckling_A": 0.17, "outermost_non-metals'_heights_beyond_those_cations_A": {"O": [-0.26, 0.67, 0.77, 0.81]}, "contacts_from_the_film_to_the_electrode": [{"pair": "O–Ru", "per_nm2": 6.6, "shortest_and_mean_A": [2.05, 2.09]}, {"pair": "Zr–Ru", "per_nm2": 17.7, "shortest_and_mean_A": [2.98, 3.42]}, {"pair": "Hf–Ru", "per_nm2": 13.3, "shortest_and_mean_A": [3.01, 3.31]}], "Bader_charge_of_the_electrode's_nearer_half_e_per_nm2": -0.76, "outermost_non-metals'_mean_Bader_charges_e": {"O": -1.27}, "search": "PET-MAD relaxed 192 structures, and DFT tried 4. In J/m² over the chosen one they had 0.00, 0.05, 0.06, 0.30 in r²SCAN+rVV10, roughly, and 0.00, 0.02, 0.09, 0.31 on PET-MAD."}, "top": {"outermost_cations_to_the_electrode's_first_plane_A": 3.1, "that_plane's_buckling_A": 0.1, "outermost_non-metals'_heights_beyond_those_cations_A": {"O": [0.51, 0.72, 0.91, 1.11]}, "contacts_from_the_film_to_the_electrode": [{"pair": "O–Pt", "per_nm2": 6.6, "shortest_and_mean_A": [2.04, 2.2]}, {"pair": "Hf–Pt", "per_nm2": 13.3, "shortest_and_mean_A": [3.11, 3.5]}, {"pair": "Zr–Pt", "per_nm2": 8.8, "shortest_and_mean_A": [3.22, 3.43]}], "Bader_charge_of_the_electrode's_nearer_half_e_per_nm2": 0.58, "outermost_non-metals'_mean_Bader_charges_e": {"O": -1.23}, "search": "PET-MAD relaxed 192 structures, and DFT tried 2. In J/m² over the chosen one they had 0.00, 0.00 in r²SCAN+rVV10, roughly, and -0.00, 0.00 on PET-MAD."}}, "r²SCAN+rVV10_structure": {"formula": "O48Hf12Zr12Ru35Pt7", "cell_A": [[-3.486, 6.227, 0.0], [-7.27, 0.0, 0.0], [0.475, -3.77, 31.252]], "only_these_atoms_are_printed": "those from 0.7 Å inside the outermost cations' planes to 3.7 Å outside", "atoms_x_y_z_A": "Ru -8.16 2.17 -2.90; Ru -6.07 0.41 -2.86; Ru -2.86 3.90 -2.84; Ru -5.48 3.00 -2.83; Ru -3.42 1.31 -2.82; Ru -7.60 4.85 -2.80; Ru -4.81 5.81 -2.73; O -5.72 2.82 -0.81; O -7.80 4.55 -0.77; O -4.22 6.08 -0.67; Hf -5.87 4.84 -0.09; Zr -9.69 4.91 -0.06; Zr -7.53 1.94 0.00; Hf -4.04 1.95 0.15; O -2.14 2.69 0.26; O -5.73 0.71 0.55; O -7.32 4.22 14.18; Hf -1.80 2.97 14.58; Zr -5.59 3.03 14.70; Zr -3.38 0.00 14.74; Hf -7.20 0.01 14.90; O -5.23 0.91 14.93; O -5.13 5.02 15.24; O -7.40 2.03 15.45; O -9.64 4.61 15.64; O -2.85 1.70 15.84; Pt -7.51 2.58 17.78; Pt -9.55 4.38 17.79; Pt -6.93 5.26 17.81; Pt -5.49 0.81 17.82; Pt -4.93 3.47 17.83; Pt -4.32 6.13 17.87; Pt -2.88 1.70 17.88"}}, "run_times": ["r²SCAN+rVV10 relaxation of the film's bulk crystal in VASP (12 atoms): 830 s on 32 vCPUs (AMD EPYC).", "r²SCAN+rVV10, PBEsol, LDA, RPBE, TASK band edges of the film's bulk crystal in VASP (12 atoms): 117 s on 32 vCPUs (AMD EPYC).", "HSE06 band edges of the film's bulk crystal in VASP (12 atoms): 3,415 s on 32 vCPUs (AMD EPYC).", "r²SCAN+rVV10 Berry phases and PBEsol optical permittivity of the film's bulk crystal in VASP (12 atoms): 938 s on 32 vCPUs (AMD EPYC).", "r²SCAN+rVV10 relaxation of an electrode's bulk crystal in VASP (2 atoms): 217 s on 16 vCPUs (AMD EPYC).", "search for an interface's structure with the learned potential PET-MAD, 4 runs (78 atoms): 319 to 578 s each on 32 vCPUs (AMD EPYC, Intel Xeon).", "first relaxation of a capacitor with the learned potential PET-MAD, 9 runs (90 to 114 atoms): 15 to 27 s each on 8 vCPUs (AMD EPYC, Intel Xeon).", "r²SCAN+rVV10 relaxation of a capacitor in VASP, with steps from PET-MAD, 9 runs (90 to 114 atoms): 1,007 to 2,761 s each on 32 vCPUs (AMD EPYC, Intel Xeon).", "r²SCAN+rVV10 single point of a capacitor in VASP, with Bader charges by critic2, 3 runs (114 atoms): 701 to 1,351 s each on 32 vCPUs (Intel Xeon).", "PBEsol, LDA, RPBE single points of a capacitor in VASP, 3 runs (114 atoms): 815 to 1,449 s each on 32 vCPUs (AMD EPYC, Intel Xeon).", "PBEsol single point of a capacitor in VASP, 3 runs (114 atoms): 879 to 1,480 s each on 32 vCPUs (AMD EPYC).", "r²SCAN+rVV10 single point of a capacitor with spin in VASP, 3 runs (114 atoms): 1,820 to 3,183 s each on 32 vCPUs (AMD EPYC, Intel Xeon).", "TASK single point of a capacitor in VASP, 3 runs (114 atoms): 727 to 1,261 s each on 32 vCPUs (AMD EPYC, Intel Xeon).", "r²SCAN+rVV10 band edges and Berry phase of a crystal that repeats the film's middle in VASP, 3 runs (12 atoms): 73 to 111 s each on 32 vCPUs (AMD EPYC)."]}